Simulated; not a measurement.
{"formula": "ScTaFeRu", "space_group": "P4mm", "property": "relaxed structure and formation energy", "method": {"name": "r²SCAN", "program": "dft", "known_error": "On magnetic metals in our tests, it missed measured formation enthalpies by 0.08 eV per atom and volumes by 2% on average. Its competing phases and elements may have used any of our builds. Put on one zero, their energies agreed within 0.13 meV per atom in nine of ten, but about one magnetic run in fifty ended in another state."}, "notes": ["A learned potential took the relaxation's first steps, and DFT finished it. No distortion of lower symmetry was looked for, except any that an order of spins or orbitals brings, so the crystal may be unstable against one.", "The values with spin–orbit coupling rest on a further run, with no atom moved and the spins started along c. All the others leave it out.", "The hull is built from a list of measured and predicted phases of these elements, in the same method. Most of those were relaxed by a learned potential and then loosely by DFT, which in a few left the potential's cell as it was.", "In our tests the cohesive energies of 22 transition metals missed by 0.4 eV per atom on average, and a compound carries its elements' errors in proportion.", "The states at the Fermi level are averaged over about 0.1 eV.", "Our list of phases has no other structure of this formula, so none was compared.", "r²SCAN puts the magnetic metals Cr, Fe and Co too low in energy beside many of their compounds, so one that has been made can seem unstable, most of all where that element is among its competing phases. In our tests, the formation energies of CoSb, Co₂P, Zr₂Co, HfCo₂, FeGe, FeSi and Cr₃Si lay about 0.1 to 0.2 eV per atom above measured ones, but those of Pt's alloys with Cr or Fe (CrPt₃, FePt, FePt₃ and Fe₃Pt) lay about as far below.", "r²SCAN can give a metal moments that are too large, or that the real one lacks, and can choose the wrong order."], "caution": "Some of these results are doubtful; see the notes after them.", "structure": {"cell": {"a": 3.127, "c": 6.299}, "sites": [["Sc", "1a", 0, 0, 0], ["Ta", "1a", 0, 0, 0.4865], ["Fe", "1b", 0.5, 0.5, 0.2655], ["Ru", "1b", 0.5, 0.5, 0.732]], "relaxed_in": "r²SCAN", "before_relaxation": {"source": "a calculated one from the Alexandria database", "space_group": "P4mm", "cell": {"a": 3.135, "c": 6.321}, "sites": [["Sc", "1a", 0, 0, 0], ["Ta", "1a", 0, 0, 0.4852], ["Fe", "1b", 0.5, 0.5, 0.2636], ["Ru", "1b", 0.5, 0.5, 0.733]]}}, "values": {"formation_energy_eV_per_atom": -0.346, "energy_above_hull_meV_per_atom": 58, "cohesive_energy_eV_per_atom": 6.08, "band_gap_eV": 0.0, "states_at_fermi_level_per_eV_per_atom": 0.3, "unenhanced_sommerfeld_coefficient_mJ_per_K2_per_mol_of_atoms": 0.72, "density_g_per_cm3": 10.32, "volume_Å3_per_atom": 15.39, "magnetic_order": "antiferromagnetic", "kind_of_order_is_decided_in_this_method": false, "net_moment_μB_per_formula_unit": 0.0, "formation_energy_with_spin_orbit_eV_per_atom": -0.351, "band_gap_with_spin_orbit_eV": 0.0, "states_at_fermi_level_with_spin_orbit_per_eV_per_atom": 0.31, "dimensions_of_bonding": 3, "is_polar": true, "nearest_neighbours_Å": {"Ta–Fe": 2.61, "Ta–Ru": 2.7, "Sc–Fe": 2.77}, "neighbours": {"Sc": "4 Fe at 2.77 Å, 4 Ru at 2.78 Å, 2 Ta at 3.06 and 3.23 Å and 4 Sc at 3.13 Å", "Ta": "4 Fe at 2.61 Å, 4 Ru at 2.70 Å, 2 Sc at 3.06 and 3.23 Å and 4 Ta at 3.13 Å", "Fe": "4 Ta at 2.61 Å, 4 Sc at 2.77 Å, 1 Ru at 2.94 Å and 4 Fe at 3.13 Å", "Ru": "4 Ta at 2.70 Å, 4 Sc at 2.78 Å, 1 Fe at 2.94 Å and 4 Ru at 3.13 Å"}, "lowest_mixture_of_other_formulas": [{"formula": "ScTaRu2", "space_group": "Fm-3m", "share_of_atoms": 0.394, "formation_energy_eV_per_atom": -0.68, "structure_is_from": "the Materials Project"}, {"formula": "Sc3TaFe8", "space_group": "R3m", "share_of_atoms": 0.375, "formation_energy_eV_per_atom": -0.159, "structure_is_from": "Alexandria"}, {"formula": "Ta5Ru", "space_group": "C2/m", "share_of_atoms": 0.144, "formation_energy_eV_per_atom": -0.229, "structure_is_from": "Alexandria"}, {"formula": "Sc2Ru", "space_group": "I4/mmm", "share_of_atoms": 0.086, "formation_energy_eV_per_atom": -0.506, "structure_is_from": "OQMD"}], "energy_above_that_mixture_meV_per_atom": 58}, "notes_on_the_results": {"notes": ["The formation energy is relative to hcp Sc (ferromagnetic in r²SCAN, unlike the real metal; the moments lower that metal by about 40 meV per Sc atom), bcc Ta, ferromagnetic bcc Fe and hcp Ru.", "The magnetic order is undecided, since the lowest states are too close to rank with confidence."]}, "run_times": {"relaxation_and_ground_state": ["The learned potential PET-OMat, first guess at the structure, which DFT may not use (4 atoms): 12 s on 4 vCPUs (AMD EPYC).", "r²SCAN single point, 15 runs: from 7 s (4 atoms, 810 k-points, light settings) to 72 s (16 atoms, 196 k-points, spin-polarised, light settings) on 4 vCPUs (AMD EPYC), summing to 6.4 min.", "r²SCAN single point, 5 runs (spin-polarised): from 24 s (16 atoms, 200 k-points, light settings) to 54 s (8 atoms, 1,728 k-points) on 16 vCPUs (AMD EPYC), summing to 2.8 min.", "r²SCAN relaxation, 2 runs (4 atoms, spin-polarised): 26 s (576 k-points, 6 steps) and 32 s (512 k-points, 7 steps) on 4 vCPUs (AMD EPYC).", "r²SCAN relaxation, 7 runs (spin-polarised): from 20 s (8 atoms, 300 k-points, 6 steps) to 35 s (8 atoms, 720 k-points, 4 steps) on 16 vCPUs (AMD EPYC), summing to 3.1 min.", "r²SCAN single point (4 atoms, 576 k-points, spin-polarised, light settings): 34 s on 4 vCPUs (AMD EPYC).", "r²SCAN single point with band energies (8 atoms, 1,728 k-points, bands at 198 k-points, spin-polarised): 28 s on 16 vCPUs (AMD EPYC).", "r²SCAN single point with density of states (8 atoms, 243 k-points, 1,944-point k-mesh for the density of states, spin-polarised): 18 s on 16 vCPUs (AMD EPYC).", "r²SCAN+SOC single point with density of states (8 atoms, 243 k-points, 1,944-point k-mesh for the density of states): 32 s on 16 vCPUs (AMD EPYC).", "Together these used 2.5 vCPU-hours."]}}